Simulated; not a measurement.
{"formula": "BaCuSeF", "space_group": "P4/nmm", "property": "point defect", "of": {"defect": "F vacancy"}, "method": {"name": "r²SCAN supercell at one k-point, searched from several starting structures in PBEsol, corrected for its size, and set against HSE06's band edges", "program": "VASP 6.6.1, with our DFT code for the band edges and the permittivity, and pydefect 0.10.1 for the correction", "known_error": "Seven anion vacancies' levels were 0.6 eV from measured ones on average; formation energies were 0.5 eV off for Schottky and Frenkel pairs, nearly all in halides, and a like calculation of neutral oxygen vacancies was 0.8 eV off."}, "notes": ["Charges from +1 to −1 were calculated, in a supercell of 64 atoms whose images lie 11.9 Å apart. There, at one mean-value k-point, away from Γ, VASP relaxed five defect structures with PBEsol, and then, with r²SCAN, the best at each charge that the defect held. A relaxation stops, often at its first step in the second functional, once it is predicted to gain under 4 meV more in the first or 8 meV in the second, and that gain is counted. One that runs out of steps may have up to 50 meV left. The size correction (after Kumagai and Oba) uses a static permittivity of 12.3 to 13.3 by axis.", "F₂ is taken as no richer than at 1000 K and 1 bar, and all else is at 0 K.", "The remaining notes are on the crystal's structure and ground state.", "r²SCAN puts Cu's and Ag's filled d levels too high, so such a compound's gap is typically 0.6 to 1.1 eV too narrow, and can close."], "caution": "Some of these results are doubtful; see the notes after them.", "values": {"host_band_gap_eV": 2.55, "stable_charges": [1, 0], "transition_levels": [{"charges": "+1/0", "above_valence_band_eV": 1.67, "below_conduction_band_eV": 0.88}], "formation_energy_with_fermi_level_at_valence_band_top_eV": {"+1": 0.69, "0": 2.36}, "formation_energy_with_fermi_level_in_mid_gap_eV": 1.96, "growth_for_these_energies": {"favours_the_defect": "most", "chemical_potentials_from_elements_at_0_K_eV": {"F": -4.23}, "in_equilibrium_with": ["elemental Cu", "solid BaSe from the Materials Project"]}, "opposite_growth": {"chemical_potentials_from_elements_at_0_K_eV": {"F": -3.95}, "in_equilibrium_with": ["solid BaF₂ from the Materials Project", "solid CuSe from our own calculations"], "adds_to_formation_energy_eV": 0.28}, "unpaired_electrons": {"+1": 0, "0": 1}, "capture_of_a_carrier": {"charge_before": 0, "captures": "hole", "zero_phonon_line_eV": 1.67, "relaxation_energy_eV": 0.53, "mean_phonon_energy_meV": 20, "huang_rhys_factor": 26.8, "classical_barrier_to_nonradiative_capture_eV": 0.6, "emission_peak_if_radiative_eV": 1.14, "emission_width_at_300_K_eV": 0.4}}, "structure": {"origin_choice": 2, "cell": {"a": 4.221, "c": 9.17}, "sites": [["Ba", "2c", 0.25, 0.25, 0.3288], ["Cu", "2a", 0.75, 0.25, 0], ["Se", "2c", 0.25, 0.25, 0.8483], ["F", "2b", 0.75, 0.25, 0.5]], "relaxed_in": "r²SCAN", "starting_structure": "a calculated one from the Materials Project"}, "ground_state": {"method": "r²SCAN", "program": "our DFT code", "energy_above_hull_meV_per_atom": 0, "magnetic_order": "none"}, "notes_on_the_results": {"notes": ["Aligned by the mean electrostatic potential, HSE06's valence-band top lies 0.64 eV below r²SCAN's, and its conduction-band bottom 0.16 eV above r²SCAN's, whose gap is 1.75 eV with the supercell's settings. Unless it is said below, a deep level stays put while those edges move, so its depth changes by that edge's shift.", "At a charge of +1, its 4 nearest Ba (at first 2.63 Å away) move about 0.15 Å outwards, and its 4 nearest F (at first 2.99 Å away) move about 0.15 Å inwards. At a charge of 0, with one unpaired electron and 77% of the atoms' spin on four Ba, its 4 nearest Ba (at first 2.63 Å away) move about 0.05 Å outwards, and its 4 nearest F (at first 2.99 Å away) move by under 0.05 Å on average.", "At a charge of 0 the defect can capture a hole from the valence-band top, which frees 1.67 eV. The atoms then move, by 3.9 amu^½ Å in mass-weighted distance, and give 0.53 eV to phonons, so the emission peaks at 1.14 eV. Of that relaxation, 0.20 eV is the correction for the cell's size, mostly for the ions' polarisation beyond it. The motion and its forces are only those within the cell. By the forces that set off that motion, the phonons' mean energy is 20 meV, and so the Huang–Rhys factor is 27. That makes the band 0.24 eV wide at half its height in the cold, and 0.40 eV at 300 K. The two states' parabolas cross 0.60 eV up, which is the classical barrier to capture without light. Any error in HSE06's gap passes into these energies. Stiff modes rule the phonons' mean energy, so the Huang–Rhys factor is a lower bound. In our tests in GaN, this method's emission peaks were 0.15 to 0.9 eV too low.", "HSE06 often makes so wide a gap too narrow, by a few tenths of an eV or, in the widest, by over 2 eV, so levels may lie further from one edge or both than is given, and one just inside the true gap may be missed. The edges' error also passes into the formation energies of charged states, and of those with a shallow or localised carrier."]}, "run_times": {"this_property": ["Our DFT code, r²SCAN single point (8 atoms, 64 k-points): 8 s on 4 vCPUs (AMD EPYC).", "Our DFT code, HSE06 single point (8 atoms, 64 k-points): 27 s on 16 vCPUs (AMD EPYC).", "Our DFT code, r²SCAN single point with band energies (8 atoms, 128 k-points, bands at 4 k-points): 11 s on 4 vCPUs (AMD EPYC).", "Our DFT code, r²SCAN DFPT Γ-point phonons, permittivity and Born charges with their ground state (8 atoms, 100 k-points, further k-points of its own for the field's response): 45 s on 16 vCPUs (AMD EPYC).", "pydefect, finite-size charge corrections, 6 runs: 1 to 3 s each on 4 vCPUs (Intel Xeon), summing to 12 s.", "Its runs, timed or not, include those on the perfect crystal, and any on an element, but not those behind its hull of competing phases."]}}